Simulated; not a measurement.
{"formula": "RbCdScCl6", "space_group": "P-31c", "property": "band gap", "method": {"name": "HSE06, without phonons or spin–orbit coupling, but for the values that name the coupling", "program": "dft"}, "structure": {"cell": {"a": 6.667, "c": 14.105}, "sites": [["Rb", "2b", 0, 0, 0], ["Cd", "2c", "1/3", "2/3", 0.25], ["Sc", "2d", "2/3", "1/3", 0.25], ["Cl", "12i", 0.0148, 0.3805, 0.6463]], "relaxed_in": "r²SCAN+rVV10", "starting_structure": "a calculated one from the Alexandria database"}, "values": {"band_gap_eV": 5.27, "gap_type": "direct", "valence_top_at": "Γ", "conduction_bottom_at": "Γ", "least_direct_gap_eV": 5.27, "band_gap_with_spin_orbit_eV": 5.25}, "ground_state": {"method": "r²SCAN+rVV10", "program": "dft", "energy_above_hull_meV_per_atom": 25, "band_gap_eV": 4.2, "magnetic_order": "none"}, "notes_on_the_results": {"notes": ["The gap with spin–orbit coupling is HSE06's, less the 0.02 eV that the coupling takes from the gap in r²SCAN on this structure."], "on_the_method": {"known_error": "In our tests on ten ionic halides to which it gave 4 to 6 eV, HSE06 was 1.1 to 2.6 eV narrower than the measured band gap."}}, "run_times": {"this_property": ["HSE06 single point with band energies (18 atoms, 12 k-points, bands at 5 k-points): 51 s on 16 vCPUs (Intel Xeon).", "r²SCAN single point, 2 runs (18 atoms): 16 s (32 k-points) and 22 s (75 k-points) on 4 vCPUs (Intel Xeon).", "r²SCAN single point with band energies (18 atoms, 32 k-points, bands at 28 k-points): 13 s on 16 vCPUs (Intel Xeon).", "r²SCAN single point with band energies (18 atoms, 32 k-points, bands at 3 k-points): 18 s on 4 vCPUs (Intel Xeon).", "r²SCAN+SOC single point with band energies (18 atoms, 32 k-points, with a search for the band edges over many further k-points): 19 s on 16 vCPUs (Intel Xeon).", "Together these used 26 vCPU-minutes.", "Of these, the runs added for a study of the band edges with spin–orbit coupling (methods run: r²SCAN, r²SCAN+SOC) used 12 vCPU-minutes.", "A calculation may also rest on runs that weren't added for it."]}}